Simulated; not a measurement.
{"formula": "Ge4TeSe3", "space_group": "R3m", "property": "Seebeck coefficient against doping and temperature", "of": {"carriers": "holes"}, "method": {"name": "Boltzmann equation at a constant relaxation time, on r²SCAN's bands with spin–orbit coupling and without rVV10", "program": "The DFT code and BoltzTraP2 26.3.1", "known_error": "In our tests on six undoped semimetals at 300 K, it had the wrong sign in four, and missed the measured coefficients by 9 to 177 μV/K. In later tests with the DFT code on ScAs and WSi₂, whose bands overlap by over 1 eV, it had the right signs, and missed their small coefficients by up to 7 μV/K. In our tests on 18 doped crystals with gaps under 1 eV in r²SCAN, it missed 76 measured coefficients by 24 μV/K in the median, and nine in ten by under 100."}, "notes": ["BoltzTraP2 interpolated the bands from 388 k-points that symmetry leaves distinct, and misses further points near the edges by about 2 meV.", "The undoped values hang on the gap, and the coefficient above all on the assumption that electrons and holes have the same relaxation time.", "Each mass is that of one parabolic band with as many holes and the same conductivity or Seebeck coefficient. Those are of the holes alone, and count the undoped crystal's own among them.", "The values without an axis are for grains of all orientations side by side.", "While one sign of carrier conducts, the coefficient depends on how the relaxation time changes with energy, and not on its length. The second set of values has scattering in proportion to the density of states, which in doped crystals missed measurements by more, nearly always falling short, and sometimes had the wrong sign.", "Doping only moves the Fermi level in the static crystal's bands, which is crude at 10²¹ per cm³. Phonon drag and polarons are left out, and whether the crystal can be so doped or so heated isn't calculated.", "The remaining notes are on the crystal's structure and ground state.", "The ground state's two gaps alone don't show whether spin–orbit coupling has inverted the bands.", "With spin–orbit coupling a gap in r²SCAN+rVV10 is usually too narrow, unless the bands are inverted, so it needn't be nearer the real one than the gap without."], "caution": "Some of these results are doubtful; see the notes after them.", "values": {"net_doping_per_cm3": [1e+18, 1e+19, 1e+20, 1e+21], "seebeck_coefficient_microvolt_per_K": {"300 K": [177, 221, 110, 39], "600 K": [4, 139, 191, 70], "900 K": [2, 46, 207, 94]}, "seebeck_coefficient_with_scattering_by_density_of_states_microvolt_per_K": {"300 K": [39, 163, 36, 16], "600 K": [-80, 3, 90, 33], "900 K": [-66, -49, 76, 48]}, "seebeck_coefficient_by_axis_microvolt_per_K": {"a": {"300 K": [236, 226, 112, 36], "600 K": [78, 194, 191, 66], "900 K": [61, 104, 216, 89]}, "c": {"300 K": [43, 206, 100, 48], "600 K": [-124, 8, 190, 83], "900 K": [-103, -67, 179, 111]}}, "conductivity_over_relaxation_time_1e18_per_ohm_m_s": {"300 K": [0.16, 0.83, 6.9, 64], "600 K": [1.3, 1.4, 7.0, 61], "900 K": [3.7, 3.7, 7.4, 57]}, "conductivity_over_relaxation_time_by_axis_1e18_per_ohm_m_s": {"a": {"300 K": [0.16, 0.94, 8.3, 73], "600 K": [1.2, 1.5, 8.3, 69], "900 K": [3.6, 3.7, 8.5, 64]}, "c": {"300 K": [0.14, 0.61, 4.1, 47], "600 K": [1.4, 1.2, 4.4, 45], "900 K": [4.0, 3.8, 5.3, 43]}}, "undoped_seebeck_coefficient_microvolt_per_K": {"300 K": -31, "600 K": -13, "900 K": -3}, "undoped_seebeck_coefficient_with_scattering_by_density_of_states_microvolt_per_K": {"300 K": -129, "600 K": -88, "900 K": -68}, "undoped_seebeck_coefficient_by_axis_microvolt_per_K": {"a": {"300 K": 55, "600 K": 61, "900 K": 56}, "c": {"300 K": -169, "600 K": -136, "900 K": -107}}, "undoped_conductivity_over_relaxation_time_1e18_per_ohm_m_s": {"300 K": 0.14, "600 K": 1.3, "900 K": 3.7}, "undoped_conductivity_over_relaxation_time_by_axis_1e18_per_ohm_m_s": {"a": {"300 K": 0.13, "600 K": 1.2, "900 K": 3.6}, "c": {"300 K": 0.16, "600 K": 1.4, "900 K": 4.1}}, "undoped_carriers_of_each_sign_per_cm3": {"300 K": 6.7e+17, "600 K": 7.4e+18, "900 K": 2.4e+19}, "fermi_level_below_the_valence_band_top_eV": {"300 K": [-0.06, 0.0, 0.11, 0.34], "600 K": [-0.08, -0.05, 0.08, 0.33], "900 K": [-0.1, -0.08, 0.03, 0.32]}, "conductivity_mass_in_electron_masses": {"300 K": [0.32, 0.34, 0.41, 0.44], "600 K": [0.38, 0.39, 0.41, 0.46], "900 K": [0.42, 0.42, 0.43, 0.5]}, "seebeck_mass_in_electron_masses": {"300 K": [0.54, 0.56, 0.87, 1.3], "600 K": [0.81, 0.82, 0.99, 1.2], "900 K": [1.0, 1.0, 1.1, 1.1]}, "highest_power_factor_over_relaxation_time_1e10_W_per_m_K2_s": {"300 K": 13, "600 K": 37, "900 K": 60}, "doping_at_that_power_factor_per_cm3": {"300 K": 6e+20, "600 K": 5e+20, "900 K": 5e+20}, "seebeck_coefficient_at_that_power_factor_microvolt_per_K": {"300 K": 56, "600 K": 110, "900 K": 138}, "with_a_coefficient_of_at_least_100_microvolt_per_K": {"highest_power_factor_over_relaxation_time_1e10_W_per_m_K2_s": {"300 K": 9.9}, "doping_at_that_power_factor_per_cm3": {"300 K": 1e+20}, "seebeck_coefficient_at_that_power_factor_microvolt_per_K": {"300 K": 100}}, "gap_of_these_bands_eV": 0.13}, "structure": {"cell": {"a": 7.955, "c": 10.702}, "sites": [["Ge", "3a", 0, 0, 0], ["Ge", "9b", 0.1599, 0.8401, 0.3338], ["Te", "3a", 0, 0, 0.5296], ["Se", "9b", 0.1672, 0.8328, 0.8763]], "relaxed_in": "r²SCAN+rVV10", "starting_structure": "an ordered model of a disordered alloy, made by putting other elements into a structure from the Materials Project or the Crystallography Open Database and relaxing it with the learned potential PET-OMat"}, "ground_state": {"method": "r²SCAN+rVV10", "program": "dft", "energy_above_hull_meV_per_atom": 65, "magnetic_order": "none"}, "notes_on_the_results": {"notes": ["The undoped crystal's own electrons and holes change the coefficient by 10 μV/K or more up to 10¹⁸ per cm³ at 300 K, up to 10¹⁹ at 600 K and up to 10²⁰ at 900 K, and the second set's often at heavier doping and lower temperature too. Those values hang on the gap, and on giving electrons and holes the same relaxation time. r²SCAN usually makes a gap too narrow. HSE06 gives these bands a gap of 0.21 eV.", "The bands have a gap of 0.13 eV, against a gap of 0.24 eV without spin–orbit coupling. A narrow gap or an overlap can change much with the method, and these results with it.", "Within 0.3 eV of their top, the valence bands have maxima at a point near k = (0.07, 0.86, 0.5) (6 valleys, with one spin) and at the zone-boundary point k = (0, 0, 1.5) (one valley, 0.26 eV lower). Here k is in the reciprocal axes of the conventional cell. Valleys with a barrier of under 15 meV between them count as one. Where the coupling parts the spins, a valley that is named for a point may lie beside it.", "The highest power factor is sought among the dopings of 10¹⁷ to 10²¹ per cm³ that give the coefficient the carriers' own sign, and leave the Fermi level within 0.5 eV of the gap. At 300 K its coefficient is under 100 μV/K in size, so the carriers' own conduction of heat would leave a poor thermoelectric.", "The remaining notes are on the crystal's structure and ground state.", "In r²SCAN+rVV10, a gap as narrow as this crystal's is often half the real one, or less."]}, "run_times": {"this_property": ["r²SCAN single point, 2 runs (8 atoms): 5 s (54 k-points) and 8 s (200 k-points) on 4 vCPUs (AMD EPYC).", "r²SCAN single point with band energies, 4 runs (8 atoms, 112 k-points): from 7 s (bands at 27 k-points) to 14 s (bands at 101 k-points) on 4 vCPUs (AMD EPYC), summing to 36 s.", "r²SCAN+SOC single point with band energies, 4 runs (8 atoms, 108 k-points): from 15 s (bands at 31 k-points) to 47 s (bands at 215 k-points) on 16 vCPUs (AMD EPYC), summing to 2.0 min.", "BoltzTraP2, band interpolation and Boltzmann transport (8 atoms, 24 bands, 388 irreducible k-points): 24 s on 4 vCPUs (AMD EPYC).", "BoltzTraP2, band interpolation and search for valleys (8 atoms, 24 bands, 388 irreducible k-points): 16 s on 4 vCPUs (AMD EPYC).", "Together these used 38 vCPU-minutes."]}}